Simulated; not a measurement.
{"formula": "C16H20CoN14S2", "space_group": "P-1", "property": "surface energy and band edges", "of": {"face": "(1 0 1)", "termination": "S, with H at 0.70 Å, half a plane of H4N2 at 0.95 Å, 2 C at 1.51 Å, C2HN at 1.77 Å and H at 2.44 Å beneath it as cut"}, "method": {"name": "r²SCAN+rVV10 on a slab, with HSE06 for the band edges that are marked so", "program": "dft", "known_error": "Magnets with a gap are untested, and on ten faces of other crystals ionisation energies were on average 0.8 eV too low in r²SCAN and 0.4 eV off in HSE06, and up to 1.7 and 1.1 too low."}, "notes": ["The slab was started in the crystal's magnetic order, and no other was tried at the face.", "Layers, chains or molecules can stay where the learned potential left them, with forces under the limit, so the outer atoms' moves are unsure.", "The moments are sizes, for each element's outermost atoms, however deep those lie. Each is within a sphere whose radius is about 0.4 of its atom's shortest bond, so a change in that bond at the face changes the value by that alone.", "The cut isn't flat, but goes round some atoms.", "The cut breaks no bond between nearest neighbours.", "The slab's atoms weren't shaken in DFT, so any distortion that orders the orbitals at the face may have been missed. In our tests with a U on six faces whose ions have a choice of orbitals, shaking lowered two surface energies, by 12 and 23%.", "The slab is bare and stoichiometric. A learned potential (PET-OMat) chose its cut and starting positions, from which r²SCAN+rVV10 relaxed it, with its middle held. A reconstruction may have been missed.", "The remaining notes are on the crystal's structure and ground state.", "Without a U, the gap in r²SCAN+rVV10 of a compound with moments on an open d shell can be several times too narrow.", "r²SCAN+rVV10 can choose the wrong magnetic order, or give one to a crystal that really has none."], "caution": "Some of these results are doubtful; see the notes after them.", "structure": {"cell": {"a": 7.621, "b": 8.344, "c": 9.677, "alpha": 77.61, "beta": 72.36, "gamma": 67.26}, "sites": [["Co", "1a", 0, 0, 0], ["C", "2i", 0.1395, 0.3248, 0.8618], ["C", "2i", 0.168, 0.0296, 0.2464], ["C", "2i", 0.1742, 0.1763, 0.6977], ["C", "2i", 0.2267, 0.4906, 0.4013], ["C", "2i", 0.3408, 0.69, 0.8479], ["C", "2i", 0.3516, 0.3383, 0.4877], ["C", "2i", 0.3507, 0.5466, 0.2577], ["C", "2i", 0.4632, 0.7916, 0.9624], ["N", "2i", 0.082, 0.0702, 0.1543], ["N", "2i", 0.1041, 0.1859, 0.8404], ["N", "2i", 0.2255, 0.4013, 0.741], ["N", "2i", 0.2469, 0.3044, 0.6374], ["N", "2i", 0.2915, 0.8144, 0.9323], ["N", "2i", 0.3865, 0.339, 0.0976], ["N", "2i", 0.4678, 0.4022, 0.1702], ["H", "2i", 0.1076, 0.365, 0.9682], ["H", "2i", 0.1157, 0.4535, 0.3798], ["H", "2i", 0.1529, 0.6038, 0.4633], ["H", "2i", 0.1729, 0.0825, 0.6368], ["H", "2i", 0.2448, 0.6631, 0.8009], ["H", "2i", 0.2571, 0.6481, 0.1938], ["H", "2i", 0.4015, 0.2181, 0.4372], ["H", "2i", 0.4535, 0.5971, 0.2755], ["H", "2i", 0.4806, 0.362, 0.4932], ["H", "2i", 0.4757, 0.8696, 0.0322], ["S", "2i", 0.2912, 0.9674, 0.37]], "relaxed_in": "r²SCAN+rVV10", "starting_structure": "a measured one from the Crystallography Open Database", "slab": {"atoms": 159, "thickness_A": 18.7, "surface_cell": {"a": 8.34, "b": 10.35, "gamma": 94.8}}}, "values": {"surface_energy_J_per_m2": 0.16, "ionisation_energy_eV": 5.16, "electron_affinity_eV": 3.63, "ionisation_energy_hse06_eV": 6.2, "electron_affinity_hse06_eV": 2.34, "gap_at_face_eV": 1.53, "tensile_surface_stress_averaged_over_directions_N_per_m": 0.0, "outer_atoms_move_out_from_slab_middle_A": {"S": -1.47}, "moment_within_spheres_of_topmost_atoms_μB": {"Co": 2.55}, "their_moment_within_spheres_in_the_crystal_μB": {"Co": 2.55}}, "ground_state": {"method": "r²SCAN+rVV10", "program": "dft", "energy_above_hull_meV_per_atom": 216, "magnetic_order": "ferromagnetic", "kind_of_order_is_decided_in_this_method": false}, "notes_on_the_results": {"notes": ["Relaxing moves S atoms by up to 2.2 Å, so the values are of a face that has rearranged, and may no longer end as it was cut.", "The remaining notes are on the crystal's structure and ground state.", "Its volume ends 6% smaller than in the measured structure from which it began. The calculation leaves out thermal and zero-point expansion.", "The magnetic order is undecided, since the lowest states are too close to rank with confidence. The spins lie 7.6 Å or more apart and hardly couple, so they would be paramagnetic at all but the lowest temperatures."]}, "run_times": {"this_property": ["The learned potential PET-OMat, first guess at the structure, which DFT may not use (53 atoms): 30 s on 4 vCPUs (AMD EPYC).", "The learned potential PET-OMat, screening and relaxations of candidate slabs, 6 runs: from 10 s (at most 96 atoms) to 19 min (at most 200 atoms, 12 faces) on 16 vCPUs, summing to 31 min.", "r²SCAN+rVV10 relaxation in a fixed cell, 6 runs (spin-polarised, cell with vacuum): from 2.0 min (106 atoms, 4 k-points, 11 steps) to 2.8 min (159 atoms, 6 k-points, 11 steps) on 16 vCPUs (AMD EPYC), summing to 15 min.", "r²SCAN+rVV10 single point, 12 runs (spin-polarised): from 20 s (53 atoms, 24 k-points) to 2.1 min (159 atoms, 6 k-points, cell with vacuum) on 16 vCPUs (AMD EPYC), summing to 12 min.", "r²SCAN+rVV10 single point with band energies, 4 runs (spin-polarised): from 18 s (53 atoms, 18 k-points, bands at 1 k-point) to 3.1 min (159 atoms, 6 k-points, bands at 17 k-points, cell with vacuum) on 16 vCPUs (AMD EPYC), summing to 9.4 min.", "HSE06 single point with band energies (53 atoms, 18 k-points, bands at 1 k-point, spin-polarised): 62 s on 32 vCPUs (AMD EPYC).", "HSE06 single point, 3 runs (106 atoms, 4 k-points, spin-polarised, cell with vacuum): 4.1 to 5.3 min each on 16 vCPUs (AMD EPYC), summing to 14 min.", "Together these used 22 vCPU-hours.", "These runs were for 3 cuts of its faces together."]}}